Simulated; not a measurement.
{"subject": "Diffusion of one Ni adatom on two layers of pseudomorphic Ni on Ru(0001)", "series": ["Adatoms on two layers of pseudomorphic Ni on Ru(0001), in which the adatom changes", "Ni adatoms on Ru(0001), with a pseudomorphic cap beneath them, in which the cap changes"], "substrate": "The cell has Ni₃₂Ru₄₈ and one adatom, in 10.76 × 10.76 Å at 60°, and is 24.0 Å high. It was cut from the hcp crystal (a = 2.691 Å in PBEsol, and r²SCAN+rVV10's c/a of 1.577), with close-packed rows along x, and its lowest 32 atoms are held. The added element's arrangement is a chosen model, begun on the sites that continue the metal's own stacking, and wasn't compared with others, such as mixed, clustered or misfitted ones. In PBEsol the slab's moments of over 0.3 μB are all parallel. The clean slab was relaxed in each semilocal method, also from one random shake, which found nothing lower by over 0.02 eV. No other reconstruction was tried, whatever the real face does.", "method": {"PBEsol": "Plane-wave PAW in the DFT code, with a cutoff of 420 eV (the middle of a smooth one), 3 × 3 k-points centred on Γ, Gaussian smearing of 0.15 eV extrapolated to zero, and a dipole correction. Spin is collinear, with a free moment. Each site and saddle is converged to 0.03 eV/Å on DFT's own forces, and each saddle's DFT curvature along its path is negative or nearly zero, unless a doubt says otherwise. Forces had an SCF tolerance of 1e-6 eV an atom, which is looser than the default. Each energy had the default, and the program's search for lower electronic states. In a magnetic slab that search keeps the order of the slab's moments.", "r²SCAN+rVV10": "Converged in the same way at its own lattice constant (+0.2%), with a cutoff of 510 eV. PBEsol's points didn't give its barriers, so it had a search of its own, from those paths.", "RPBE": "Converged in the same way at its own lattice constant (+1.6%), with a cutoff of 420 eV. PBEsol's points didn't give its barriers, so it had a search of its own, from those paths.", "search": "The learned potential PET-OMat-S v1.0.0, corrected to this case's 18 PBEsol points, proposed the structures. From 6 unlike places it found 2 sites and traced 2 paths between sites, and 4 exchanges with one surface atom, of which DFT followed the lowest if it came within about 0.6 eV of the hops. Every energy here is DFT's, but which sites a saddle joins, and the stability of each point in other directions, rest on that corrected potential.", "left_out": "The energies have no zero-point or thermal part, and no spin–orbit coupling. The cell is neutral, and the surface has no defects but those named."}, "known_errors": ["No measurement on a strained, capped, alloyed or partly covered metal was compared. Against 87 measured barriers on flat faces, mostly of metals, r²SCAN+rVV10's median error is 26% (0.08 eV), more often too high than too low, which misses our mark of 20%. Between cases that share an adatom or a substrate and differ by over 0.1 eV, it has the right order in 169 of 186 pairs, with a mean error of 47% of the mean difference. The measurements have errors too, and those of different laboratories sometimes differ severalfold. On the 67 that all three have, the median errors are 25% in r²SCAN+rVV10, 26% in PBEsol and 19% in RPBE.", "Against 26 measured adsorption energies of metal atoms, nearly all on metals, r²SCAN+rVV10's median error is 26% (0.53 eV; always guessing the measured median gives 15%), and it binds too strongly in 21. That misses our mark of 10%.", "A harder search from other starts, begun on another potential, was made for 24 random cases of this sort. It changed none of 31 barriers by over 0.03 eV, and 2 more had a value in only one of the searches. Rearranged structures are only met by chance, and it met one over 0.1 eV below the usual search's lowest in 1 of those cases. In one its lowest site was 1.6 eV (20%) higher.", "In 15 random cases on flat metals, two more layers with a finer k-mesh and more vacuum changed barriers by a mean of 0.01 eV (2% of their mean size) and at most 0.03 eV, and adsorption energies by a mean of 0.04 eV (1% or less of their mean size) and at most 0.14 eV. In 1 case the larger cell gave no barrier. In one more the two cells' lowest sites were unlike structures, 2.8 eV apart.", "In 11 random cases on flat metals, a wider cell changed barriers by a mean of 0.01 eV (3% of their mean size) and at most 0.07 eV, and adsorption energies by a mean of 0.04 eV (1% of their mean size) and at most 0.11 eV. In one more the two cells' lowest sites were unlike structures, 1.1 eV apart."], "meanings": "An adsorption energy is from the clean slab and the free atom, and is negative where the atom binds. A barrier for hopping is the highest saddle on the lowest route that was found from the adatom's lowest site to a copy of it, less that site's energy. A structure counts as rearranged, and not as a site, if an atom of the slab has left its place, or if the adatom lies over 2 Å below where it would touch the slab from above (by covalent radii). In an exchange the adatom takes a surface atom's place, and that atom becomes the adatom. Its barrier also counts from the lowest site.", "doubts": ["Some of these results are doubtful; see the notes after them."], "energies_eV": {"barrier for hopping, in the easiest direction": {"PBEsol": 0.293, "r²SCAN+rVV10": 0.214, "RPBE": 0.354}, "barrier for exchange with a surface atom": {"PBEsol": 0.101, "r²SCAN+rVV10": 0.127, "RPBE": 0.139}, "adsorption energy": {"PBEsol": -4.976, "r²SCAN+rVV10": -4.119, "RPBE": -3.554}}, "agreement_between_methods": ["The barrier for hopping spans 0.140 eV among these 3 methods, or 49% of their mean size.", "The adsorption energy spans 1.422 eV among these 3 methods, or 34% of their mean size.", "Of the easiest hop and exchange, exchange is lower in PBEsol, r²SCAN+rVV10 and RPBE.", "They agree on the sign of each energy that more than one of them gives."], "rates_per_second": {"about": "At 25, 100, 250 and 400 °C, for crossing one copy of that saddle from the site that its barrier counts from, by transition-state theory with no tunnelling or recrossing. The prefactors haven't been checked against measurements, and an error of 0.1 eV in a barrier changes a rate 49-fold at 25 °C and 5.6-fold at 400 °C.", "hopping, in the easiest direction": {"prefactor": "6.2e12, 7.8e12, 1.1e13, 1.4e13 (assumed to be kT/h, so these rates may be tenfold off or more)", "PBEsol": "6.9e7, 8.6e8, 1.6e10, 9.0e10", "r²SCAN+rVV10": "1.5e9, 1.0e10, 9.5e10, 3.5e11", "RPBE": "6.4e6, 1.3e8, 4.2e9, 3.1e10", "fastest_over_slowest": "2.3e2, 78, 22, 11"}, "exchange with a surface atom": {"prefactor": "6.2e12, 7.8e12, 1.1e13, 1.4e13 (assumed to be kT/h, so these rates may be tenfold off or more)", "note": "The barrier is under 3 kT from 250 °C in PBEsol and r²SCAN+rVV10, and from 400 °C in RPBE. The motion is then no longer by separate hops, and the rate is only a scale.", "PBEsol": "1.2e11, 3.4e11, 1.2e12, 2.5e12", "r²SCAN+rVV10": "4.4e10, 1.5e11, 6.5e11, 1.6e12", "RPBE": "2.8e10, 1.0e11, 5.0e11, 1.3e12", "fastest_over_slowest": "4.4, 3.3, 2.3, 1.9"}}, "routes_in_PBEsol": {"barrier for hopping, in the easiest direction": "Routes of this height span the whole plane. On the corrected potential one of them has 2 moves, of 1.6 and 1.6 Å, and advances by (-1.3, -2.3) Å.", "barrier for exchange with a surface atom": "On the corrected potential the Ni atom that is pushed out ends 3.1 Å from where the adatom was."}, "sites_and_saddles_in_PBEsol": {"lowest site": {"place": "an hcp hollow (above an atom of the second layer)", "nearest_neighbours_A": "3 Ni at 2.22, 1 Ni at 2.36", "height_over_the_clean_slab's_outermost_atom_A": 0.64, "most_displaced_atom_of_the_slab": "Ni, by 0.56 Å", "adatom's_Bader_charge_e": -0.03, "adatom's_Hirshfeld_moment_muB_along_the_top_layer's": 0.78, "change_in_the_work_function_eV": 0.02, "atoms_around_the_adatom_A": "Ni 0.00 0.00 0.00; Ni 1.83 1.06 -0.65; Ni -1.83 1.06 -0.65; Ni 0.00 -2.12 -0.65; Ni 0.00 0.00 -2.36; Ni 0.00 3.10 -0.60; Ni 2.69 -1.55 -0.60; Ni -2.69 -1.55 -0.60; Ni 1.32 2.40 -2.50; Ni 2.74 -0.06 -2.50; Ni -1.32 2.40 -2.50; Ni 1.42 -2.35 -2.50; Ni -2.74 -0.06 -2.50; Ni -1.42 -2.35 -2.50"}, "saddle of the hop": {"energy_over_the_lowest_site_eV": 0.293, "nearest_neighbours_A": "2 Ni at 2.18, 1 Ni at 2.23, 1 Ni at 2.41, 1 Ni at 2.48, 1 Ni at 2.49", "height_over_the_clean_slab's_outermost_atom_A": 0.13, "most_displaced_atom_of_the_slab": "Ni, by 0.84 Å", "adatom's_Bader_charge_e": -0.1, "adatom's_Hirshfeld_moment_muB_along_the_top_layer's": 0.7, "change_in_the_work_function_eV": 0.07, "adatom's_rough_share_of_the_motion_along_the_path": 0.24, "atoms_around_the_adatom_A": "Ni 0.00 0.00 0.00; Ni 2.12 -0.52 -0.13; Ni -2.13 -0.46 -0.12; Ni 0.01 2.23 -0.01; Ni 0.02 -1.47 -1.91; Ni -1.28 0.94 -1.90; Ni 1.31 0.93 -1.90; Ni 0.02 -3.14 -0.12; Ni -2.72 1.89 -0.09; Ni 2.74 1.86 -0.09; Ni -2.70 -1.59 -2.03; Ni 2.74 -1.59 -2.04; Ni 0.02 3.34 -2.00; Ni -2.64 -3.10 -0.11; Ni 2.67 -3.09 -0.12"}, "saddle of the exchange": {"energy_over_the_lowest_site_eV": 0.101, "nearest_neighbours_A": "1 Ni at 2.17, 1 Ni at 2.27, 2 Ni at 2.30", "height_over_the_clean_slab's_outermost_atom_A": 0.25, "most_displaced_atom_of_the_slab": "Ni, by 1.36 Å, with its neighbours 1 Ni at 2.17, 2 Ni at 2.19, 2 Ni at 2.42, 1 Ni at 2.52 Å", "adatom's_Bader_charge_e": -0.06, "adatom's_Hirshfeld_moment_muB_along_the_top_layer's": 0.71, "change_in_the_work_function_eV": 0.07, "adatom's_rough_share_of_the_motion_along_the_path": 0.36, "atoms_around_the_adatom_A": "Ni 0.00 0.00 0.00; Ni 0.00 -2.17 -0.11; Ni 0.00 0.83 -2.11; Ni 1.59 1.63 -0.25; Ni -1.60 1.63 -0.26; Ni 2.73 -0.78 -0.21; Ni -2.74 -0.78 -0.21; Ni 1.33 -1.58 -2.03; Ni -1.34 -1.58 -2.03; Ni 2.72 0.72 -2.11; Ni -2.73 0.72 -2.11; Ni 1.82 -3.37 -0.17; Ni -1.83 -3.36 -0.17; Ni 0.00 3.85 -0.27; Ni 1.32 3.09 -2.12; Ni -1.33 3.09 -2.12; Ru 0.00 -0.82 -4.09"}, "other site 1": {"energy_over_the_lowest_site_eV": 0.096, "place": "an fcc hollow (above no atom of the second layer)", "nearest_neighbours_A": "3 Ni at 2.17, 1 Ni at 2.45, 2 Ni at 2.46", "height_over_the_clean_slab's_outermost_atom_A": 0.17, "most_displaced_atom_of_the_slab": "Ni, by 0.63 Å", "adatom's_Bader_charge_e": -0.11, "adatom's_Hirshfeld_moment_muB_along_the_top_layer's": 0.7, "change_in_the_work_function_eV": 0.07, "atoms_around_the_adatom_A": "Ni 0.00 0.00 0.00; Ni 0.00 2.17 -0.05; Ni 1.88 -1.09 -0.05; Ni -1.88 -1.08 -0.05; Ni 1.32 0.76 -1.93; Ni 0.00 -1.53 -1.93; Ni -1.32 0.76 -1.92; Ni 2.73 1.58 -0.13; Ni 0.00 -3.17 -0.13; Ni -2.75 1.58 -0.13; Ni 2.78 -1.61 -2.06; Ni 0.00 3.22 -2.06; Ni -2.79 -1.61 -2.06"}}, "in_the_other_searches": {"r²SCAN+rVV10": {"lowest site": {"place": "an hcp hollow (above an atom of the second layer)", "nearest_neighbours_A": "1 Ni at 2.21, 2 Ni at 2.22, 1 Ni at 2.32", "size_of_the_adatom's_moment_muB": 0.83}, "saddle of the easiest hop": {"nearest_neighbours_A": "1 Ni at 2.18, 1 Ni at 2.21, 1 Ni at 2.27, 1 Ni at 2.34, 1 Ni at 2.42", "size_of_the_adatom's_moment_muB": 0.84}}, "RPBE": {"lowest site": {"place": "an hcp hollow (above an atom of the second layer)", "nearest_neighbours_A": "3 Ni at 2.26, 1 Ni at 2.48", "size_of_the_adatom's_moment_muB": 0.8}, "saddle of the easiest hop": {"place": "0.3 Å from a bridge", "nearest_neighbours_A": "2 Ni at 2.27, 1 Ni at 2.46", "size_of_the_adatom's_moment_muB": 0.89}}}, "clean_surface": {"work_function_eV": {"PBEsol": 4.97, "r²SCAN+rVV10": 4.45, "RPBE": 4.61}, "top_layer's_d_band_centre_from_the_Fermi_level_eV": {"PBEsol": {"Ni": -1.21}}, "largest_Hirshfeld_moment_of_an_atom_muB": {"PBEsol": 0.69, "r²SCAN+rVV10": 1.01, "RPBE": 0.73}}, "free_atom": {"moment_muB": {"PBEsol": 2.0, "r²SCAN+rVV10": 2.0, "RPBE": 2.0}}, "notes_on_the_results": {"doubts": ["r²SCAN+rVV10 converged on a lower saddle than the one given, which the search's last paths don't include, so it may have missed a lower route.", "At the lowest site the atom lies at least partly within the top layer, so it is no ordinary adatom, and a hop's barrier includes its climb out."]}, "run_times": ["r²SCAN+rVV10 relaxation of a bulk metal in the DFT code (2 atoms): 12 s on 8 vCPUs (AMD EPYC).", "r²SCAN+rVV10 relaxation of a clean slab (80 atoms): 2,130 s on 16 vCPUs (AMD EPYC).", "PBEsol relaxation of a bulk metal in the DFT code (2 atoms): 8 s on 8 vCPUs (AMD EPYC).", "PBEsol relaxation of a clean slab, 2 runs (80 atoms): 75 to 326 s each on 16 vCPUs (AMD EPYC).", "search for sites and paths on the learned potential PET-OMat-S v1.0.0 (81 atoms): 77 s on 8 vCPUs (Intel Xeon).", "PBEsol single points that steer the search in the DFT code, 6 runs (81 atoms): 261 to 585 s each on 16 vCPUs (AMD EPYC, Intel Xeon, Intel Xeon 6975P-C).", "search for sites and paths on the learned potential PET-OMat-S v1.0.0, corrected to the DFT points so far, 11 runs (81 atoms): 147 to 2,106 s each on 8 vCPUs (AMD EPYC, Intel Xeon).", "PBEsol points that settle a minimum, and its search for lower states, in the DFT code, 2 runs (81 atoms): 346 to 553 s each on 16 vCPUs (AMD EPYC, Intel Xeon 6975P-C).", "PBEsol points that settle a saddle, and its search for lower states, in the DFT code, 2 runs (81 atoms): 376 to 1,046 s each on 16 vCPUs (AMD EPYC, Intel Xeon).", "PBEsol single point of a clean slab, with the search for lower states, in the DFT code (80 atoms): 403 s on 16 vCPUs (AMD EPYC).", "PBEsol states of a free atom in the DFT code (1 atoms): 58 s on 8 vCPUs (AMD EPYC).", "r²SCAN+rVV10 single point of a clean slab, with the search for lower states, in the DFT code (80 atoms): 1,654 s on 16 vCPUs (AMD EPYC).", "r²SCAN+rVV10 states of a free atom in the DFT code (1 atoms): 150 s on 8 vCPUs (AMD EPYC).", "r²SCAN+rVV10 points that settle a minimum, and its search for lower states, in the DFT code, 12 runs (81 atoms): 1,269 to 7,450 s each on 16 vCPUs (AMD EPYC, Intel Xeon).", "r²SCAN+rVV10 points that settle a saddle, and its search for lower states, in the DFT code, 15 runs (81 atoms): 1,143 to 8,002 s each on 16 vCPUs (AMD EPYC, AMD EPYC 9755, Intel Xeon, Intel Xeon 6975P-C).", "r²SCAN+rVV10 single points that steer the search in the DFT code, 22 runs (81 atoms): 690 to 4,405 s each on 16 vCPUs (AMD EPYC, AMD EPYC 9755, Intel Xeon, Intel Xeon 6975P-C, Intel Xeon Platinum 8488C).", "search for sites and paths on the learned potential PET-OMat-S v1.0.0, corrected to the DFT points so far, 10 runs (81 atoms): 410 to 1,124 s each on 16 vCPUs (AMD EPYC, Intel Xeon).", "r²SCAN+rVV10 single points that steer the search in the DFT code (81 atoms): 31 s on one H100.", "r²SCAN+rVV10 points that settle a minimum, and its search for lower states, in the DFT code (81 atoms): 75 s on one H100.", "RPBE relaxation of a bulk metal in the DFT code (2 atoms): 8 s on 8 vCPUs (AMD EPYC).", "RPBE relaxation of a clean slab, 2 runs (80 atoms): 74 to 278 s each on 16 vCPUs (AMD EPYC).", "RPBE single point of a clean slab, with the search for lower states, in the DFT code (80 atoms): 385 s on 16 vCPUs (AMD EPYC).", "RPBE states of a free atom in the DFT code (1 atoms): 18 s on 8 vCPUs (AMD EPYC).", "RPBE points that settle a minimum, and its search for lower states, in the DFT code, 3 runs (81 atoms): 426 to 859 s each on 16 vCPUs (AMD EPYC, AMD EPYC 9755, Intel Xeon).", "RPBE points that settle a saddle, and its search for lower states, in the DFT code, 4 runs (81 atoms): 661 to 755 s each on 16 vCPUs (AMD EPYC, Intel Xeon).", "RPBE single points that steer the search in the DFT code, 3 runs (81 atoms): 594 to 695 s each on 16 vCPUs (AMD EPYC 9755, Intel Xeon)."]}